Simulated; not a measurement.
{"subject": "Diffusion of one Pt adatom on Ti(0001) under 3% of biaxial compression", "series": ["Adatoms on Ti(0001) under 3% of biaxial compression, in which the adatom changes", "Pt adatoms on Ti(0001), under strain, in which the biaxial strain changes"], "substrate": "The cell has Ti₆₄ and one adatom, in 11.26 × 11.26 Å at 60°, and is 22.2 Å high. It was cut from the hcp crystal (a = 2.901 Å in PBEsol, and r²SCAN+rVV10's c/a of 1.580), with close-packed rows along x, and its lowest 32 atoms are held. In PBEsol the slab's moments of over 0.3 μB are all parallel. The clean slab was relaxed in each semilocal method, also from one random shake, after which it distorted by up to 0.34 Å in PBEsol (which lowers the cell by 0.03 eV). Each method keeps its own lowest structure, and the others' began from r²SCAN+rVV10's. No other reconstruction was tried, whatever the real face does.", "method": {"PBEsol": "Plane-wave PAW in the DFT code, with a cutoff of 420 eV (the middle of a smooth one), 3 × 3 k-points centred on Γ, Gaussian smearing of 0.15 eV extrapolated to zero, and a dipole correction. Spin is collinear, with a free moment. Each site and saddle is converged to 0.03 eV/Å on DFT's own forces, and each saddle's DFT curvature along its path is negative or nearly zero, unless a doubt says otherwise. Forces had an SCF tolerance of 1e-6 eV an atom, which is looser than the default. Each energy had the default, and the program's search for lower electronic states. In a magnetic slab that search keeps the order of the slab's moments.", "r²SCAN+rVV10": "Converged in the same way at its own lattice constant (+0.9%), with a cutoff of 570 eV. Its points began at PBEsol's, and it had no search of its own for other sites or paths.", "RPBE": "Converged in the same way at its own lattice constant (+2.3%), with a cutoff of 420 eV. Its points began at PBEsol's, and it had no search of its own for other sites or paths.", "search": "The learned potential PET-MAD-S v1.6.0, corrected to this case's 184 PBEsol points, proposed the structures. From 25 unlike places it found 13 sites and traced 24 paths between sites, and 6 exchanges with one surface atom, of which DFT followed the lowest if it came within about 0.6 eV of the hops. Every energy here is DFT's, but which sites a saddle joins, and the stability of each point in other directions, rest on that corrected potential. An exchange that DFT didn't follow can still end far below the adatom's lowest site.", "left_out": "The energies have no zero-point or thermal part, and no spin–orbit coupling. The cell is neutral, and the surface has no defects but those named."}, "known_errors": ["No measurement on a strained, capped, alloyed or partly covered metal was compared. Against 87 measured barriers on flat faces, mostly of metals, r²SCAN+rVV10's median error is 26% (0.08 eV), more often too high than too low, which misses our mark of 20%. Between cases that share an adatom or a substrate and differ by over 0.1 eV, it has the right order in 169 of 186 pairs, with a mean error of 47% of the mean difference. The measurements have errors too, and those of different laboratories sometimes differ severalfold. On the 67 that all three have, the median errors are 25% in r²SCAN+rVV10, 26% in PBEsol and 19% in RPBE.", "Against 26 measured adsorption energies of metal atoms, nearly all on metals, r²SCAN+rVV10's median error is 26% (0.53 eV; always guessing the measured median gives 15%), and it binds too strongly in 21. That misses our mark of 10%.", "A harder search from other starts, begun on another potential, was made for 24 random cases of this sort. It changed none of 31 barriers by over 0.03 eV, and 2 more had a value in only one of the searches. Rearranged structures are only met by chance, and it met one over 0.1 eV below the usual search's lowest in 1 of those cases. In one its lowest site was 1.6 eV (20%) higher.", "In 15 random cases on flat metals, two more layers with a finer k-mesh and more vacuum changed barriers by a mean of 0.01 eV (2% of their mean size) and at most 0.03 eV, and adsorption energies by a mean of 0.04 eV (1% or less of their mean size) and at most 0.14 eV. In 1 case the larger cell gave no barrier. In one more the two cells' lowest sites were unlike structures, 2.8 eV apart.", "In 11 random cases on flat metals, a wider cell changed barriers by a mean of 0.01 eV (3% of their mean size) and at most 0.07 eV, and adsorption energies by a mean of 0.04 eV (1% of their mean size) and at most 0.11 eV. In one more the two cells' lowest sites were unlike structures, 1.1 eV apart."], "meanings": "An adsorption energy is from the clean slab and the free atom, and is negative where the atom binds. A barrier for hopping is the highest saddle on the lowest route that was found from the adatom's lowest site to a copy of it, less that site's energy. A structure counts as rearranged, and not as a site, if an atom of the slab has left its place, or if the adatom lies over 2 Å below where it would touch the slab from above (by covalent radii).", "doubts": ["Some of these results are doubtful; see the notes after them."], "energies_eV": {"barrier for hopping, in the easiest direction": {"PBEsol": 0.271, "r²SCAN+rVV10": 0.229, "RPBE": 0.228}, "adsorption energy": {"PBEsol": -7.947, "r²SCAN+rVV10": -7.291, "RPBE": -6.577}}, "agreement_between_methods": ["The barrier for hopping spans 0.043 eV among these 3 methods, or 18% of their mean size.", "The adsorption energy spans 1.370 eV among these 3 methods, or 19% of their mean size.", "They agree on the sign of each energy that more than one of them gives."], "rates_per_second": {"about": "At 25, 100, 250 and 400 °C, for crossing one copy of that saddle from the site that its barrier counts from, by transition-state theory with no tunnelling or recrossing. Every method takes PBEsol's prefactors, which treat the adatom alone, on a held slab, as a quantum harmonic oscillator. The prefactors haven't been checked against measurements, and an error of 0.1 eV in a barrier changes a rate 49-fold at 25 °C and 5.6-fold at 400 °C.", "hopping, in the easiest direction": {"prefactor": "2.0e12, 2.0e12, 2.0e12, 2.0e12 (from vibrations of 1.9, 2.2 and 4.4 THz at the site, and 2.2 and 4.3 THz across the saddle)", "PBEsol": "5.2e7, 4.3e8, 4.8e9, 1.8e10", "r²SCAN+rVV10": "2.6e8, 1.6e9, 1.2e10, 3.8e10", "RPBE": "2.8e8, 1.6e9, 1.2e10, 3.8e10", "fastest_over_slowest": "5.3, 3.8, 2.6, 2.1"}}, "routes_in_PBEsol": {"barrier for hopping, in the easiest direction": "Routes of this height span the whole plane. On the corrected potential one of them has 9 moves, of 2.8, 2.6, 0.3, 2.6, 2.6, 0.3, 2.6, 0.5 and 2.8 Å, and advances by (-5.6, 9.8) Å."}, "sites_and_saddles_in_PBEsol": {"lowest site": {"place": "an fcc hollow (above no atom of the second layer)", "nearest_neighbours_A": "2 Ti at 2.44, 1 Ti at 2.46", "height_over_the_clean_slab's_outermost_atom_A": 1.36, "most_displaced_atom_of_the_slab": "Ti, by 0.44 Å", "adatom's_Hirshfeld_moment_muB_along_the_top_layer's": 0.0, "change_in_the_work_function_eV": 0.03, "atoms_around_the_adatom_A": "Pt 0.00 0.00 0.00; Ti -1.47 0.75 -1.79; Ti 1.48 0.75 -1.79; Ti 0.00 -1.75 -1.73; Ti 0.00 3.07 -1.48; Ti -2.77 -1.70 -1.55; Ti 2.79 -1.69 -1.56"}, "saddle of the hop": {"energy_over_the_lowest_site_eV": 0.271, "place": "0.3 Å from an hcp hollow (above an atom of the second layer)", "nearest_neighbours_A": "1 Ti at 2.39, 1 Ti at 2.49, 1 Ti at 2.50", "height_over_the_clean_slab's_outermost_atom_A": 1.42, "most_displaced_atom_of_the_slab": "Ti, by 0.42 Å", "adatom's_Hirshfeld_moment_muB_along_the_top_layer's": 0.0, "change_in_the_work_function_eV": 0.03, "adatom's_rough_share_of_the_motion_along_the_path": 0.66, "atoms_around_the_adatom_A": "Pt 0.00 0.00 0.00; Ti 1.19 -0.68 -1.96; Ti -1.72 -0.62 -1.69; Ti -0.34 1.82 -1.69; Ti -0.28 -3.04 -1.52; Ti 2.50 1.77 -1.56; Ti -0.39 0.22 -4.03; Ti -3.14 1.84 -1.81"}, "other site 1": {"energy_over_the_lowest_site_eV": 0.0, "place": "an fcc hollow (above no atom of the second layer)", "nearest_neighbours_A": "3 Ti at 2.44", "height_over_the_clean_slab's_outermost_atom_A": 1.35, "most_displaced_atom_of_the_slab": "Ti, by 0.28 Å", "adatom's_Hirshfeld_moment_muB_along_the_top_layer's": 0.0, "change_in_the_work_function_eV": 0.02, "atoms_around_the_adatom_A": "Pt 0.00 0.00 0.00; Ti 0.00 -1.68 -1.77; Ti 1.45 0.85 -1.77; Ti -1.46 0.84 -1.77; Ti -2.76 -1.59 -1.51; Ti 2.76 -1.59 -1.52; Ti -0.01 3.19 -1.52"}, "other site 2": {"energy_over_the_lowest_site_eV": 0.0, "place": "0.2 Å from an fcc hollow (above no atom of the second layer)", "nearest_neighbours_A": "2 Ti at 2.43, 1 Ti at 2.51", "height_over_the_clean_slab's_outermost_atom_A": 1.36, "most_displaced_atom_of_the_slab": "Ti, by 0.34 Å", "adatom's_Hirshfeld_moment_muB_along_the_top_layer's": 0.0, "change_in_the_work_function_eV": 0.02, "atoms_around_the_adatom_A": "Pt 0.00 0.00 0.00; Ti 0.23 -1.59 -1.82; Ti -1.26 1.01 -1.81; Ti 1.61 0.93 -1.68; Ti -2.47 -1.43 -1.43; Ti 3.03 -1.49 -1.59; Ti 0.21 3.37 -1.60; Ti -1.22 -0.69 -3.94"}, "other site 3": {"energy_over_the_lowest_site_eV": 0.0, "place": "0.2 Å from an fcc hollow (above no atom of the second layer)", "nearest_neighbours_A": "2 Ti at 2.42, 1 Ti at 2.51", "height_over_the_clean_slab's_outermost_atom_A": 1.36, "most_displaced_atom_of_the_slab": "Ti, by 0.52 Å", "adatom's_Hirshfeld_moment_muB_along_the_top_layer's": 0.0, "change_in_the_work_function_eV": 0.03, "atoms_around_the_adatom_A": "Pt 0.00 0.00 0.00; Ti 1.49 0.58 -1.82; Ti -1.50 0.58 -1.82; Ti -0.01 -1.88 -1.67; Ti -0.01 2.84 -1.43; Ti 2.80 -1.88 -1.60; Ti -2.82 -1.89 -1.60; Ti 0.00 1.39 -3.94"}}, "clean_surface": {"work_function_eV": {"PBEsol": 4.47, "r²SCAN+rVV10": 4.09, "RPBE": 4.13}, "top_layer's_d_band_centre_from_the_Fermi_level_eV": {"PBEsol": {"Ti": 1.12}}, "largest_Hirshfeld_moment_of_an_atom_muB": {"PBEsol": 0.34, "r²SCAN+rVV10": 1.49, "RPBE": 1.03}}, "free_atom": {"moment_muB": {"PBEsol": 2.0, "r²SCAN+rVV10": 2.0, "RPBE": 2.0}, "has_fractional_occupations_in": ["PBEsol"]}, "notes_on_the_results": {"doubts": ["At the lowest site an atom far from the adatom has moved by 0.4 Å, so its energy probably depends on the cell's size.", "At the other site 3 an atom far from the adatom has moved by 0.5 Å, so its energy probably depends on the cell's size.", "For the lowest site, saddle of the hop, other site 1, other site 2, other site 3 and clean slab, the program warned in PBEsol that it couldn't confirm the electronic state as the lowest.", "For the saddle of the hop, the program warned in RPBE that a lower magnetic order may exist.", "The clean slab takes another structure in PBEsol than in r²SCAN+rVV10, so their values are for unlike surfaces."]}, "run_times": ["r²SCAN+rVV10 relaxation of a bulk metal in the DFT code (2 atoms): 12 s on 8 vCPUs (AMD EPYC).", "r²SCAN+rVV10 relaxation of a clean slab (64 atoms): 1,683 s on 16 vCPUs (AMD EPYC).", "PBEsol relaxation of a bulk metal in the DFT code (2 atoms): 9 s on 8 vCPUs (AMD EPYC).", "PBEsol relaxation of a clean slab, 2 runs (64 atoms): 147 to 1,317 s each on 16 vCPUs (Intel Xeon).", "search for sites and paths on the learned potential PET-MAD-S v1.6.0 (65 atoms): 1,304 s on 8 vCPUs (AMD EPYC).", "PBEsol single points that steer the search in the DFT code, 43 runs (65 atoms): 16 to 53 s each on one H100.", "search for sites and paths on the learned potential PET-MAD-S v1.6.0, corrected to the DFT points so far, 11 runs (65 atoms): 345 to 1,792 s each on 16 vCPUs (AMD EPYC, Intel Xeon).", "PBEsol points that settle a minimum, and its search for lower states, in the DFT code, 16 runs (65 atoms): 50 to 142 s each on one H100.", "PBEsol points that settle a saddle, and its search for lower states, in the DFT code, 12 runs (65 atoms): 56 to 111 s each on one H100.", "PBEsol single point of a clean slab, with the search for lower states, in the DFT code (64 atoms): 694 s on 16 vCPUs (Intel Xeon).", "PBEsol states of a free atom in the DFT code (1 atoms): 16 s on 8 vCPUs (AMD EPYC).", "PBEsol single points for the adatom's vibrations in the DFT code, 2 runs (65 atoms): 31 to 42 s each on one H100.", "r²SCAN+rVV10 single point of a clean slab, with the search for lower states, in the DFT code (64 atoms): 1,169 s on 16 vCPUs (AMD EPYC 9755).", "r²SCAN+rVV10 states of a free atom in the DFT code (1 atoms): 323 s on 8 vCPUs (AMD EPYC).", "r²SCAN+rVV10 points that settle a minimum, and its search for lower states, in the DFT code, 3 runs (65 atoms): 80 to 102 s each on one H100.", "r²SCAN+rVV10 points that settle a saddle, and its search for lower states, in the DFT code, 4 runs (65 atoms): 109 to 159 s each on one H100.", "RPBE relaxation of a bulk metal in the DFT code (2 atoms): 9 s on 8 vCPUs (AMD EPYC).", "RPBE relaxation of a clean slab, 2 runs (64 atoms): 71 to 881 s each on 16 vCPUs (Intel Xeon, Intel Xeon 6975P-C).", "RPBE single point of a clean slab, with the search for lower states, in the DFT code (64 atoms): 1,056 s on 16 vCPUs (AMD EPYC 9755).", "RPBE states of a free atom in the DFT code (1 atoms): 24 s on 8 vCPUs (AMD EPYC).", "RPBE points that settle a minimum, and its search for lower states, in the DFT code, 3 runs (65 atoms): 86 to 138 s each on one H100.", "RPBE points that settle a saddle, and its search for lower states, in the DFT code, 4 runs (65 atoms): 77 to 115 s each on one H100."]}